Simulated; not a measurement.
{"formula": "BaPd3Bi", "space_group": "Imma", "property": "relaxed structure and formation energy", "method": {"name": "r²SCAN+rVV10", "program": "dft"}, "notes": ["A learned potential took the relaxation's first steps, and DFT finished it. No distortion of lower symmetry was looked for, except any that an order of spins or orbitals brings, so the crystal may be unstable against one.", "The hull is built from a list of measured and predicted phases of these elements, in the same method. Most of those were relaxed by a learned potential and then loosely by DFT, which in a few left the potential's cell as it was.", "In our tests the cohesive energies of 22 transition metals missed by 0.4 eV per atom on average, and a compound carries its elements' errors in proportion.", "Without spin–orbit coupling, which lowers free atoms of Tl, Pb, Bi and Po, the cohesive energy is too high.", "The states at the Fermi level are averaged over about 0.1 eV.", "A label such as Pd1 counts that element's sites, in the structure's order.", "The formation energy is relative to bcc Ba, fcc Pd (ferromagnetic in r²SCAN+rVV10, unlike the real metal; the moments lower that metal by about 10 meV per Pd atom) and rhombohedral Bi."], "values": {"formation_energy_eV_per_atom": -0.508, "energy_above_hull_meV_per_atom": 61, "cohesive_energy_eV_per_atom": 4.13, "band_gap_eV": 0.0, "states_at_fermi_level_per_eV_per_atom": 0.5, "unenhanced_sommerfeld_coefficient_mJ_per_K2_per_mol_of_atoms": 1.17, "density_g_per_cm3": 9.02, "volume_Å3_per_atom": 24.51, "magnetic_order": "none", "formation_energy_with_spin_orbit_eV_per_atom": -0.486, "band_gap_with_spin_orbit_eV": 0.0, "states_at_fermi_level_with_spin_orbit_per_eV_per_atom": 0.49, "dimensions_of_bonding": 3, "is_polar": false, "nearest_neighbours_Å": {"Pd–Bi": 2.68, "Pd–Pd": 2.76, "Ba–Pd": 3.34}, "neighbours": {"Ba": "11 Pd at 3.34 to 3.70 Å and 4 Bi at 3.72 Å", "Pd1": "6 Pd (4 at 2.76 and 2 at 3.30 Å), 2 Bi at 2.78 Å and 3 Ba (2 at 3.34 and 1 at 3.44 Å)", "Pd2": "2 Bi at 2.68 Å, 4 Pd (2 at 2.76 and 2 at 2.84 Å) and 4 Ba (2 at 3.50 and 2 at 3.70 Å)", "Bi": "6 Pd (4 at 2.68 and 2 at 2.78 Å) and 4 Ba at 3.72 Å"}, "lowest_mixture_of_other_formulas": [{"formula": "BaPd2Bi2", "space_group": "P2_1/m", "share_of_atoms": 0.4, "formation_energy_eV_per_atom": -0.706, "structure_is_from": "the Materials Project"}, {"formula": "BaPd2", "space_group": "Fd-3m", "share_of_atoms": 0.36, "formation_energy_eV_per_atom": -0.657, "structure_is_from": "the Materials Project"}, {"formula": "Pd5Bi", "space_group": "C2/m", "share_of_atoms": 0.24, "formation_energy_eV_per_atom": -0.207, "structure_is_from": "Alexandria"}], "energy_above_that_mixture_meV_per_atom": 61}, "structure": {"cell": {"a": 5.678, "b": 9.527, "c": 9.061}, "sites": [["Ba", "4e", 0, 0.25, 0.4624], ["Pd", "4e", 0, 0.25, 0.8425], ["Pd", "8g", 0.25, 0.5178, 0.25], ["Bi", "4a", 0, 0, 0]], "relaxed_in": "r²SCAN+rVV10", "before_relaxation": {"source": "a calculated one from the Alexandria database", "space_group": "Imma", "cell": {"a": 5.808, "b": 9.714, "c": 9.145}, "sites": [["Ba", "4e", 0, 0.25, 0.4657], ["Pd", "4e", 0, 0.25, 0.8454], ["Pd", "8g", 0.25, 0.5208, 0.25], ["Bi", "4a", 0, 0, 0]]}}, "notes_on_the_results": {"notes": ["The values with spin–orbit coupling rest on a further run, with no atom moved. All the others leave it out. In our tests on four compounds of Pb, formation energies lay 0.12 eV per atom below measured enthalpies on average without the coupling, and 0.03 below with it. The coupling's change in the states at the Fermi level is only rough, above all near a band's edge, since its tetrahedra aren't corrected for the bands' curvature.", "Another structure of this formula, one built by analogy with a form of BaPd₃P, in space group I4_1md, lies 60 meV per atom below the crystal. That structure has a formation energy of −0.568 eV per atom and 23.3 Å³ per atom, and is listed with 40 atoms in its primitive cell. On its own mesh of k-points, that structure's gap is zero in r²SCAN+rVV10.", "No lower state came from starting with parallel spins."], "on_the_method": {"known_error": "On compounds with a large volume per atom in our tests, it missed measured formation enthalpies by 0.06 eV per atom and volumes by 1.7% on average. Its competing phases and elements may have used any of our builds. Put on one zero, their energies agreed within 0.13 meV per atom in nine of ten, but about one magnetic run in fifty ended in another state."}}, "run_times": {"relaxation_and_ground_state": ["The learned potential PET-MAD, first guess at the structure, which DFT may not use (10 atoms): 13 s on 4 vCPUs (AMD EPYC).", "r²SCAN+rVV10 single point, 2 runs (10 atoms): 9 s (45 k-points, spin-polarised) and 14 s (144 k-points, light settings) on 4 vCPUs.", "r²SCAN+rVV10 single point, 3 runs (10 atoms): from 11 s to 20 s (both of those: 144 k-points, spin-polarised, light settings) on 16 vCPUs (Intel Xeon), summing to 45 s.", "r²SCAN+rVV10 relaxation (10 atoms, 160 k-points, 5 steps): 23 s on 16 vCPUs (Intel Xeon).", "r²SCAN+rVV10 single point with band energies (10 atoms, 180 k-points, bands at 145 k-points): 24 s on 16 vCPUs (Intel Xeon).", "r²SCAN+rVV10 single point with density of states (10 atoms, 75 k-points, 600-point k-mesh for the density of states): 8 s on 16 vCPUs (AMD EPYC).", "r²SCAN+rVV10+SOC single point with density of states (10 atoms, 75 k-points, 600-point k-mesh for the density of states): 30 s on 16 vCPUs (Intel Xeon).", "Together these used 37 vCPU-minutes."]}}